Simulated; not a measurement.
{"formula": "Nb2MoIn", "space_group": "P4/mmm", "property": "optical response and colour of a metal", "method": {"name": "r²SCAN", "program": "dft", "known_error": "In our tests on 21 metals, its reflectance near 633 nm missed the measured one by 4 percentage points in the median, but by 19 to 28 in copper, TiN and AuAl₂, and in an earlier test by 38 in VN."}, "notes": ["The spectrum is that of independent particles, without local fields or spin–orbit coupling. The free electrons' damping isn't calculated, but taken as 0.1 eV. The transitions between bands are smeared by 0.1 eV, and their lifetimes, which would smooth peaks and dips, are left out.", "A reflectance is a flat surface's at normal incidence, and the colour is that of its mirror reflection in daylight. They and ε are means over polarisations. The film is free-standing and has that mean ε, and the sunlight is AM1.5G. The sphere is far smaller than the wavelength, and a value for a range is a mean over photon energy. The dip is the lowest clear local minimum from 390 to 750 nm, and its place is only rough.", "The lowest plasmon is taken as the first energy at which ε₁ rises through zero with an ε₂ under 2, or under 5 if that zero is sharp. The strongest peak of energy loss can lie far higher. Over 8 eV ε₁ often grazes zero, so the plasmon can be many eV wide, and another zero could have counted. Its energy hasn't been tested against measurement."], "structure": {"cell": {"a": 3.362, "c": 6.436}, "sites": [["Nb", "2g", 0, 0, 0.2232], ["Mo", "1c", 0.5, 0.5, 0], ["In", "1d", 0.5, 0.5, 0.5]], "relaxed_in": "r²SCAN", "starting_structure": "a calculated one from the Alexandria database"}, "values": {"unscreened_plasma_energy_of_free_electrons_eV": 4.28, "least_unscreened_plasma_energy_over_polarisations_eV": 3.2, "polarisation_of_plasmon_and_onset": "across c", "lowest_plasmon_eV": 17.76, "interband_onset_eV": null, "reflectance_percent": {"450 nm": 60, "550 nm": 57, "633 nm": 55, "650 nm": 55}, "permittivity_at_633_nm": {"ε1": 12, "ε2": 28}, "dip_in_reflectance": {"wavelength_nm": 660, "reflectance_percent": 55}, "interband_ε2": {"0.5 eV": 30, "0.75 eV": 36, "1 eV": 36, "1.25 eV": 33, "1.5 eV": 31, "2 eV": 28, "3 eV": 22, "5 eV": 14}, "colour_CIELAB": {"L*": 80, "a*": -1, "b*": -3, "C*": 3}, "sunlight_absorbed_by_an_opaque_piece_percent": 42, "daylight_through_a_10_nm_film_percent": 13, "width_of_hyperbolic_range_eV": 0.0, "absorption_of_a_small_sphere_in_water_um2_per_um3": {"400 to 700 nm": 8.8, "700 to 1350 nm": 3.7}, "mean_interband_ε2_from_800_to_2500_nm": 34}, "ground_state": {"method": "r²SCAN", "program": "dft", "energy_above_hull_meV_per_atom": 72, "magnetic_order": "none"}, "notes_on_the_results": {"notes": ["The free electrons' plasma energy is 4.28 eV (4.7 across c and 3.2 along c). The plasmon is given for light polarised across c, where the crystal conducts best. That polarisation's ε₁ first rises through zero at 0.72 eV, but with an ε₂ of 42 that is too damped to count as a plasmon. The lowest zero that is sharp, or has little loss, is the plasmon at 17.76 eV.", "Up to 8 eV, the mean ε₂ of the transitions between bands has local peaks of 35 at 0.9 eV and 33 at 2.5 eV. For light polarised across c, the ε₂ of the transitions between bands is already over 1 at 0.3 eV, the lowest energy that is looked at, so no onset is given. A clear window, in which it stays under 1 just above the plasmon, is looked for only where the plasmon lies under 5 eV.", "The absorption of a small sphere of it in water has no strong, clear peak between 0.5 and 5 eV, but rises to 37 μm² per μm³ by 5 eV. The sphere's plasmon needs ε₁ near −3.5 and a small ε₂.", "From 2.87 eV to 3.87 eV, ε₁ is negative for one polarisation and positive for another, and that is the widest of several such stretches. But to count as hyperbolic it has to be larger in size than ε₂ in both, and no such range is 0.05 eV wide. Within that stretch it comes nearest at 3.60 eV, where ε is −4.7 + 20i across c and 5.1 + 22i along c."]}, "run_times": {"this_property": ["r²SCAN single point with independent-particle optics (4 atoms, 810 k-points, 405-point k-mesh for the optics, 65 bands, k·p interpolation between the k-points): 34 s on 4 vCPUs (Intel Xeon)."]}}